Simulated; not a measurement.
{"formula": "CuHg(SeO3)2", "space_group": "P2_1/c", "property": "effective masses", "method": {"name": "r²SCAN without spin–orbit coupling or phonons, as the bare bands' conductivity masses, averaged over each edge's carriers at 300 K", "program": "The DFT code and BoltzTraP2 26.3.1"}, "notes": ["A carrier's mass is the harmonic mean over directions.", "The distance to the next band is the least at one k-point, among the states within 0.1 eV of the edge.", "The moments are held in their order, which a real crystal may have lost at 300 K. Another order, even of nearly the same energy, can halve or double a heavy mass.", "Values are capped at 50 mₑ. A heavier mass is only rough, and the interpolation's noise can make it far too light.", "The remaining notes are on the crystal's structure and ground state.", "r²SCAN can choose the wrong magnetic order, or give one to a crystal that really has none."], "caution": "Some of these results are doubtful; see the notes after them.", "structure": {"cell": {"a": 7.568, "b": 10.494, "c": 7.494, "beta": 94.72}, "sites": [["Cu", "4e", 0.1837, 0.0845, 0.4796], ["Hg", "4e", 0.2402, 0.0576, 0.0111], ["Se", "4e", 0.0673, 0.7188, 0.7452], ["Se", "4e", 0.4487, 0.6051, 0.1876], ["O", "4e", 0.0376, 0.6215, 0.922], ["O", "4e", 0.0458, 0.6132, 0.5692], ["O", "4e", 0.1356, 0.2087, 0.285], ["O", "4e", 0.2895, 0.0111, 0.7033], ["O", "4e", 0.367, 0.014, 0.3427], ["O", "4e", 0.4916, 0.6358, 0.4102]], "relaxed_in": "r²SCAN", "starting_structure": "a measured one from the Crystallography Open Database"}, "values": {"electron_mass_mₑ": 42, "electron_masses_by_direction_mₑ": {"along c": 24, "along b": 37, "normal to the bc plane": "over 50"}, "electron_density_of_states_mass_mₑ": 16, "effective_density_of_conduction_states_at_300_K_per_cm3": 1.6e+21, "distance_to_the_next_conduction_band_of_its_spin_eV": 0.0, "hole_mass_mₑ": 13, "hole_masses_by_direction_mₑ": {"at 2° from c": 6.9, "along b": 12, "at 2° from the normal to the bc plane": "over 50"}, "hole_density_of_states_mass_mₑ": 6.3, "effective_density_of_valence_states_at_300_K_per_cm3": 4e+20, "distance_to_the_next_valence_band_of_its_spin_eV": 0.0}, "ground_state": {"method": "r²SCAN", "program": "dft", "energy_above_hull_meV_per_atom": 0, "magnetic_order": "antiferromagnetic"}, "notes_on_the_results": {"notes": ["Electrons: 23.7 mₑ along c, 36.6 along b and 510 normal to the bc plane, with a harmonic mean of 42.0. Their density-of-states mass, with all bands and valleys, is 15.7 mₑ. At the edge's own wavevector, the next band of its spin lies 0.05 eV higher. Among the states within 0.1 eV of the edge, that vertical distance falls to zero.", "Holes: 6.89 mₑ at 2° from c, 12.4 along b and 73 at 2° from the normal to the bc plane, with a harmonic mean of 12.5. Their density-of-states mass, with all bands and valleys, is 6.28 mₑ. At the edge's own wavevector, the next band of its spin lies 0.10 eV lower. Among the states within 0.1 eV of the edge, that vertical distance falls to zero.", "The gap of these bands, 1.72 eV, is well under HSE06's, 3.86, but HSE06 can overstate the gaps of such compounds, so either may be the nearer.", "The magnetic cell is twice as large as the crystal's primitive cell. That folds the bands, so the next band can be the same one, brought from another wavevector.", "The interpolation failed our checks on a uniform k-mesh of 48 points, so these masses are from one of 140, with any finer points near the band edges.", "A check of the slopes at some points suggests that the interpolation makes the electrons about 8% too heavy.", "The remaining notes are on the crystal's structure and ground state.", "Without a U, the gap in r²SCAN of a compound with moments on an open d shell can be several times too narrow."], "on_the_method": {"known_error": "We have no test on magnets or on bands as narrow as its electrons' and holes', whose masses depend strongly on the functional, and whose real carriers often hop as small polarons."}}, "run_times": {"this_property": ["r²SCAN single point with band energies, 22 runs (80 atoms, 36 k-points, spin-polarised): from 40 s (bands at 1 k-point) to 8.5 min (bands at 108 k-points) on 16 vCPUs (AMD EPYC), summing to 1.8 h.", "BoltzTraP2, band interpolation and Boltzmann transport, 2 runs (80 atoms, 28 bands): 5 s (107 irreducible k-points) and 8 s (478 irreducible k-points) on 4 vCPUs (AMD EPYC).", "Together these used 28 vCPU-hours."]}}